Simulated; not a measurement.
{"step": "H2* → 2 H*", "covered_by": "SiCl*, 6 in the cell, or 5.4 a nm²", "face": "Mo(321)", "about": "Part of a network of reactions for the thermal atomic layer deposition of Mo on itself. The slab was cut from the crystal at rev-vdW-DF2's lattice (a = 3.149 Å), and is 8.2 Å thick, with its lowest 45% of atoms held. It has narrow (110) terraces, between close-packed steps. In rev-vdW-DF2's tests of this slab with Cl, CO and an adatom, a finer k-mesh than the energies' moved an energy of adsorption by up to 0.02 eV (0.9%), a wider cell (where the site was the same) by 0.010 eV (0.5%), and more held layers by 0.007 eV (0.4%), where the percentages are of those energies' mean size.", "method": "Plane-wave PAW DFT in our DFT code. rev-vdW-DF2 made the structures and vibrations, from starts that learned potentials proposed, and r²SCAN+rVV10, optB88-vdW and RPBE are single points on those structures. optB88-vdW is close kin to rev-vdW-DF2, so their agreement shows little. RPBE has no dispersion, so it binds large fragments too weakly, to the slab and to each other. A star marks what is adsorbed. Energies are electronic, with no zero-point energy unless they say so. PET-MAD ran with D3 dispersion. The slab is Mo66, with its lowest 30 atoms held, in a cell of 1.11 nm² by 25 Å, with a dipole correction. Its k-mesh is 2×2 shifted for structures and 3×3 for energies, which are extrapolated from a Gaussian smearing of 0.2 eV. Each energy had a search for lower electronic states. rev-vdW-DF2's also tested for a magnet, and the other methods have spin only where it found one. In a bond or a structure the slab's atoms are marked (s) and the layer's (l), and z is from the slab's highest atom under the layer alone. Atoms count as bonded within 1.22 times the sum of their covalent radii plus 0.1 Å, and hollows of different stacking aren't told apart. Wavenumbers are with the slab held still, so by the reduced mass the stretch of a bond to one of its atoms is too low, by up to about half where that atom is much the lighter. The layer is held still too, so the stretch of a heavy atom's bond to one of its light atoms can be several times too low. The layer's copies are spectators, and whatever the equation names is added to them. Every structure has that same count, which stay whole on the slab but are arranged anew, and its energy is taken against the layer alone, as its own search arranged it, which needn't be the lowest way. What is added can squeeze the spectators into the rest of a small cell, which can cost more than on a wide face at this coverage. Only a metal atom that is added, bare or in a complex, may bond to spectators, and not if one of its ligands is their like. Any other bond to one counts as another species, and so as another step. Whether such a layer would form, or last at a process's temperature, isn't tested here. Each reactant and product is at its lowest found, in a cell of its own with the whole layer. But H2* was sought by landing the free molecule, so a lower form may lie behind a barrier. A path may pass through such a form, and the values still count from the given one.", "the_layer_alone_in_rev-vdW-DF2": {"copies_by_their_bonds": {"Cl to 1 Mo; Si to 6 Mo": 4, "Si to 4 Mo": 2}, "contacts_of_bonding_length_between_copies": {"Si–Si": 2}}, "search": "The learned potential PET-MAD began 18 scans and 40 guesses with the bonds half made, tried tops in 112 further arrangements of the spectators, and refined the lowest. DFT tried 2 of its lowest paths, and a lower one may exist. Moves between sites, of the spectators too, are taken to be faster than the step.", "known_errors": ["Against 15 barriers of small molecules on Ru, Rh, Ir and NiAl, derived from measurements (three are those of functionals that match molecular beams, one of them RPBE), the mean absolute error was 0.41 eV (46% of the mean size) in rev-vdW-DF2, 0.50 (55%) in r²SCAN+rVV10, 0.35 (39%) in optB88-vdW and 0.16 (18%) in RPBE. On average rev-vdW-DF2 put the 7 from the gas 0.56 eV (77%) too low, the 5 splittings on the surface 0.29 eV (31%) too low and the 3 recombinations 0.28 eV (22%) too high. In rev-vdW-DF2, 29 differences between them of over 0.2 eV (0.87 on average) were 58% off, and 86% had the right sign. So rev-vdW-DF2 missed our pass mark (0.2 eV and 25%, with differences under 50% off and 85% right in sign). RPBE met it. Trends between faces are barely tested. No measured case had a halogen, a precursor or a large ligand, or was on Mo or a silicide.", "That check is of clean faces. Among spectators only two values were checked, water's binding among O on Ru and CO's barrier to burning among O on Rh (with 0.44 of a layer, against the measured 0.5), and the mean absolute error was 0.18 eV (20% of the mean size) in rev-vdW-DF2, 0.33 (37%) in r²SCAN+rVV10, 0.18 (21%) in optB88-vdW and 0.27 (30%) in RPBE. These are too few for a pass.", "A lower arrangement may exist. A fragment that is no step's reactant has seldom had such a start.", "Of 161 random states and tops on covered faces, a search twice as long from another seed found one lower by over 0.1 eV for 29 (18%), by 1.12 eV at most, and only a higher one for 25. It found one for 1 of the 2 that had none.", "In 14 random cases with no spin in the narrower cells, VASP's r²SCAN+rVV10 gave the saddles' heights over their two ends within 0.008 eV of this program's on average (1.0% of their mean size), and 0.04 eV at worst."], "outcome": "The top is a saddle that was converged on DFT's forces, with a negative curvature along its mode. DFT relaxations from its two sides gave the structures before and after it. Those could stop at 0.05 eV/Å, so either may be a shelf and no true minimum.", "top_above_the_reactants_eV": {"covered": {"rev-vdW-DF2": 0.16, "r²SCAN+rVV10": 0.13, "optB88-vdW": 0.2, "RPBE": 0.19, "range": "0.07 eV, 41% of their mean size (0.07 eV without RPBE)"}, "clean": {"rev-vdW-DF2": 0.04, "r²SCAN+rVV10": 0.01, "optB88-vdW": 0.05, "RPBE": 0.03}}, "top_above_the_free_molecule_eV": {"covered": {"rev-vdW-DF2": -0.24, "r²SCAN+rVV10": -0.36, "optB88-vdW": -0.15, "RPBE": 0.07, "range": "0.43 eV, 210% of their mean size (0.21 eV without RPBE)", "signs": "differ, but only by RPBE's"}, "clean": {"rev-vdW-DF2": -0.4, "r²SCAN+rVV10": -0.56, "optB88-vdW": -0.35, "RPBE": -0.24}}, "top_above_the_products_eV": {"covered": {"rev-vdW-DF2": 0.98, "r²SCAN+rVV10": 1.13, "optB88-vdW": 0.97, "RPBE": 0.99, "range": "0.16 eV, 16% of their mean size (0.16 eV without RPBE)"}, "clean": {"rev-vdW-DF2": 1.13, "r²SCAN+rVV10": 1.23, "optB88-vdW": 1.15, "RPBE": 1.13}}, "reaction_energy_eV": {"covered": {"rev-vdW-DF2": -0.82, "r²SCAN+rVV10": -1.0, "optB88-vdW": -0.78, "RPBE": -0.8, "range": "0.22 eV, 26% of their mean size (0.22 eV without RPBE)", "signs": "agree"}, "clean": {"rev-vdW-DF2": -1.09, "r²SCAN+rVV10": -1.22, "optB88-vdW": -1.1, "RPBE": -1.1}}, "rise_of_the_top_from_the_clean_face_eV": {"rev-vdW-DF2": 0.17, "r²SCAN+rVV10": 0.2, "optB88-vdW": 0.21, "RPBE": 0.32, "range": "0.15 eV, 67% of their mean size (0.04 eV without RPBE)", "signs": "agree"}, "entrance": "PET-MAD pressed the molecule through the layer onto the slab and lifted it off in several ways, and DFT relaxed only the highest point of the lowest one or two, with the height of its centre held and springs that keep its bonds from stretching far, which can raise it. A point whose layer then moved by over 0.8 Å is passed over, so the easiest way in may be lower. It lay 3.8 Å from the slab, and at -0.08 eV against the free molecule in rev-vdW-DF2. So no clear barrier over the gas was seen, but the potential may hide one further in.", "rates": {"about": "By transition-state theory, at kT/h over the highest in free energy of the top and the two sides, with no tunnelling, diffusion or count of equivalent paths. Where two fragments meet, a constant is per site, and is to be multiplied by both coverages. The adsorbate's atoms vibrate harmonically on a rigid slab, with imaginary modes and those under 50 cm⁻¹ raised to that, which understates the entropy of what is loosely bound. They leave out the layer's own vibrations and the entropy of its arrangements.", "°C": [200, 300, 400], "forward": {"rev-vdW-DF2_zero_point_change_to_the_top_eV": -0.1, "rev-vdW-DF2_prefactor_over_the_top_at_300_°C_per_s": "7.0e+12", "log10_rate_constant_per_s": {"rev-vdW-DF2": [12.2, 12.4, 12.5], "r²SCAN+rVV10": [12.5, 12.6, 12.6], "optB88-vdW": [11.8, 12.0, 12.1], "RPBE": [11.9, 12.1, 12.2], "range": [0.7, 0.6, 0.5], "range_without_RPBE": [0.7, 0.6, 0.5]}}, "backward": {"rev-vdW-DF2_zero_point_change_to_the_top_eV": -0.08, "rev-vdW-DF2_prefactor_over_the_top_at_300_°C_per_s": "2.4e+13", "log10_rate_constant_per_s": {"rev-vdW-DF2": [3.7, 5.5, 6.8], "r²SCAN+rVV10": [2.1, 4.1, 5.6], "optB88-vdW": [3.7, 5.5, 6.8], "RPBE": [3.6, 5.4, 6.7], "range": [1.6, 1.4, 1.2], "range_without_RPBE": [1.6, 1.4, 1.2]}}, "from_the_gas": {"about": "Of an ideal gas that is trapped at every collision, and then either leaves or takes this step, on 15 sites a nm². It assumes a free way to where the path begins, which may be a ready hole in the layer, so the real chance may be orders of magnitude lower.", "collisions_per_site_and_s_at_10_Pa": [57000.0, 52000.0, 48000.0], "log10_chance_per_collision_if_the_way_in_is_free": {"rev-vdW-DF2": [0.0, -0.1, -0.2], "r²SCAN+rVV10": [0.0, 0.0, 0.0], "optB88-vdW": [-0.3, -0.4, -0.6], "RPBE": [-2.3, -2.2, -2.1], "range": [2.3, 2.2, 2.1], "range_without_RPBE": [0.3, 0.4, 0.6]}}}, "in_rev-vdW-DF2": {"apart": {"H2*": "H to 1 Mo (×2)", "H*": "H to 3 Mo"}, "along_the_path": {"before": {"eV_against_the_top_on_the_structures_mesh": -0.16, "parting_H1–H2_Å": 0.83, "bonded": "H to 1 Mo (×2)"}, "top": {"eV_against_the_top_on_the_structures_mesh": 0.0, "parting_H1–H2_Å": 1.21, "bonded": "H to 1 Mo (×2)"}, "after": {"eV_against_the_top_on_the_structures_mesh": -0.7, "parting_H1–H2_Å": 2.65, "bonded": "H to 3 Mo; H to 2 Mo"}}, "at_the_top": {"bonds_to_the_slab_Å": {"H1–Mo(s)": [1.81], "H2–Mo(s)": [1.77]}, "bader_charge_e": -0.37, "bader_charges_e": {"H1": -0.19, "H2": -0.18}, "work_function_eV": {"the_layer_alone": 5.16, "with_it": 5.18}, "wavenumbers_cm-1": "911i 302 491 569 1554 1708", "to_the_nearest_spectators_Å": ["H2–Si(l) 3.10", "H1–Si(l) 3.20", "H2–Cl(l) 3.22"], "structure_Å": "H1 0.00 0.00 1.00; H2 0.04 1.08 1.54; Mo(s) 0.61 1.29 -0.13; Si(l) 1.45 3.67 0.58; Si(l) -2.50 -1.94 0.55; Cl(l) 3.14 0.57 2.20"}}, "doubts": ["Some of these results are doubtful; see the notes after them."], "notes_on_the_results": {"doubts": ["In rev-vdW-DF2 1 of 3 starts of H2* didn't stay as they were. The lowest of those bonded to a spectator, or changed or pushed off one, 1.49 eV below the given state, which may be short-lived.", "On PET-MAD 10 of 56 starts of H2* broke up, so it may split where it reaches the slab, as most of those starts put it in a ready hole in the layer. Its state is only the lowest that stayed whole.", "On PET-MAD 8 of 40 starts of H2* on the clean face broke up, so it may split as it lands. Its state is only the lowest that stayed whole.", "In rev-vdW-DF2 2 of 4 starts of H* didn't stay as they were. The lowest of those bonded to a spectator, or changed or pushed off one, 1.95 eV below the given state, which may be short-lived.", "The layer itself may not last. In rev-vdW-DF2 a structure of it in which a copy broke up lay 0.75 eV lower, and was set aside."]}, "run_times": ["a search for a fragment's layers with the learned potential PET-MAD (94 atoms): 3,920 s on 16 vCPUs (AMD EPYC).", "anneals by molecular dynamics, and relaxations with a learned potential, and not DFT (78 atoms): 96 s on one shared H100.", "relaxations with a learned potential, and not DFT (78 atoms): 1 s on one shared H100.", "rev-vdW-DF2 relaxation of a slab in our DFT code, 4 runs (78 atoms): 120 to 426 s each on 16 vCPUs (AMD EPYC).", "rev-vdW-DF2 single point on a slab in our DFT code, with a search for lower electronic states, 4 runs (78 to 80 atoms): 34 to 508 s each on 16 vCPUs (AMD EPYC, Intel Xeon).", "a search for a fragment's poses with the learned potential PET-MAD (68 atoms): 191 s on 16 vCPUs (AMD EPYC).", "a search for a step's saddles with the learned potential PET-MAD, 2 runs (68 to 80 atoms): 224 to 866 s each on 16 vCPUs (AMD EPYC, Intel Xeon).", "a search for a fragment's poses among spectators with the learned potential PET-MAD (80 atoms): 715 s on 16 vCPUs (Intel Xeon).", "rev-vdW-DF2 search for a saddle and its ends in our DFT code, with the learned potential PET-MAD choosing the steps (80 atoms): 1,713 s on 16 vCPUs (Intel Xeon).", "r²SCAN+rVV10 single point on a slab in our DFT code, with a search for lower electronic states, 2 runs (78 to 80 atoms): 179 to 252 s each on 16 vCPUs (AMD EPYC).", "optB88-vdW single point on a slab in our DFT code, with a search for lower electronic states, 2 runs (78 to 80 atoms): 60 to 68 s each on 16 vCPUs (AMD EPYC, Intel Xeon).", "RPBE single point on a slab in our DFT code, with a search for lower electronic states, 2 runs (78 to 80 atoms): 47 to 97 s each on 16 vCPUs (AMD EPYC, Intel Xeon).", "rev-vdW-DF2 force constants of an adsorbate by finite differences in our DFT code (80 atoms): 255 s on 16 vCPUs (Intel Xeon)."]}